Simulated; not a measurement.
{"formula": "ZrC", "space_group": "Fm-3m", "property": "Raman spectrum", "method": {"name": "harmonic modes at Γ, from force constants by perturbation theory in r²SCAN", "program": "The DFT code, with our own scripts for the modes and their symmetries", "known_error": "In our tests on 8 metals, half of 23 measured Raman lines were met within 2.1%, but three were 13 to 15% off."}, "notes": ["The k-points can move a metal's low modes far: in our tests a denser mesh raised one by half in one metal, and made a large imaginary one real in another."], "structure": {"cell": {"a": 4.711}, "sites": [["Zr", "4a", 0, 0, 0], ["C", "4b", 0.5, 0.5, 0.5]], "relaxed_in": "r²SCAN", "starting_structure": "a measured one from the Crystallography Open Database"}, "values": {"lines_allowed_by_symmetry": 0, "strongest_line_cm-1": null, "strongest_line_percent_of_area": null, "strongest_line_efficiency_1e-9_per_cm_per_sr": 0, "total_efficiency_1e-9_per_cm_per_sr": 0, "lines": [], "optical_modes_by_where_symmetry_allows_them": {"infrared": "T1u"}}, "ground_state": {"method": "r²SCAN", "program": "dft", "energy_above_hull_meV_per_atom": 0, "magnetic_order": "none"}, "notes_on_the_results": {"notes": ["There is no first-order Raman line. Weaker scattering by pairs of phonons isn't calculated.", "A separate calculation of its harmonic spectrum, by frozen waves, found no imaginary mode at its own wavevectors."]}, "run_times": {"this_property": ["r²SCAN DFPT Γ-point phonons with their ground state (2 atoms, 20×20×20 k-mesh): 9 s on 16 vCPUs (AMD EPYC)."]}}